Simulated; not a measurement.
{"formula": "CoAu2Zn5", "space_group": "I4/mmm", "property": "Mössbauer parameters", "of": {"nucleus": "197Au"}, "method": {"name": "r²SCAN", "program": "dft", "known_error": "Those of linear gold(I) were 11 to 38% too small, and those of square-planar gold(III) up to 1.9 mm/s off, most of all where the measured one is near zero. These runs use the DFT code's usual PAW data, as the ground state did."}, "notes": ["The hyperfine field rests on the calculated magnetic order, leaves out its orbital and dipolar parts, which can be as large, and isn't given as a value. It has hardly been tested at this nucleus, and may be several times off.", "Spin–orbit coupling is left out, which can move the gradients at and beside Au. In our tests it moved some heavy elements' by next to nothing, and Bi's in Bi₂Se₃ by over half.", "The gradients are those of the magnetic state, whose order, uneven filling of the orbitals or slight distortion can give a site a gradient or an asymmetry that the structure's symmetry forbids.", "The remaining notes are on the crystal's structure and ground state.", "r²SCAN puts the magnetic metals Cr, Fe and Co too low in energy beside many of their compounds, so one that has been made can seem unstable, most of all where that element is among its competing phases.", "r²SCAN can give a metal moments that are too large, or that the real one lacks, and can choose the wrong order."], "caution": "The crystal's structure or ground state is in some doubt; see the notes after the results.", "values": {"sites": {"Au": {"isomer_shift_mm_per_s": null, "quadrupole_splitting_mm_per_s": -0.5, "Vzz_1e21_V_per_m2": -4.72, "asymmetry": 0.02, "Vzz_axis": "along c", "contact_hyperfine_field_T": null}}}, "structure": {"cell": {"a": 4.282, "c": 12.502}, "sites": [["Co", "2a", 0, 0, 0], ["Au", "4e", 0, 0, 0.2408], ["Zn", "2b", 0, 0, 0.5], ["Zn", "8g", 0, 0.5, 0.1146]], "relaxed_in": "r²SCAN", "starting_structure": "a guess, made by putting other elements into a known structure and scaling its cell"}, "ground_state": {"method": "r²SCAN", "program": "dft", "energy_above_hull_meV_per_atom": 63, "magnetic_order": "antiferromagnetic"}, "notes_on_the_results": {"notes": ["The parameters are for atoms at rest. Velocities are for the γ ray of 77.3 keV. The splitting has the sign of eQVzz, for the ground level's tabulated quadrupole moment Q of +547 mb (Stone, IAEA, INDC(NDS)-0833, 2021).", "At Au the isomer shift comes out as +1.53 mm/s.", "At Au, a coarser mesh of k-points changes the quadrupole splitting by 0.03 mm/s.", "At Au the calculation gives a contact hyperfine field of size 7.2 T.", "By Löwdin's projections in the DFT code, Au's d orbitals hold 9.78 electrons, and dxy + dx²−y² − (dxz + dyz)/2 − dz² is +0.01, with z along the axis of Vzz. These counts move charge from anions to cations, so they compare only between sites with like neighbours, and to about 0.03 electron. A positive imbalance makes Vzz more positive, but uneven p orbitals, which aren't counted, often outweigh it.", "The isomer shift is against a source in Pt, from the density at the nucleus by a straight line that is fitted to the measured shifts of 12 sites. It misses those by nearly a fifth of their range, so the shift isn't given as a value.", "The remaining notes are on the crystal's structure and ground state.", "The crystal's relaxation moved far from the starting structure.", "In its magnetic order, a distortion strains the crystal by up to 0.2%, which is averaged out in the structure that is given."]}, "run_times": {"this_property": ["r²SCAN single point with electric field gradients, 3 runs (16 atoms, 900 k-points, spin-polarised): 69 s to 1.8 min each on 16 vCPUs (Intel Xeon), summing to 4.1 min.", "r²SCAN search for the lowest filling of the orbitals with electric field gradients (16 atoms, 900 k-points, spin-polarised): 2.1 min on 16 vCPUs (Intel Xeon).", "r²SCAN single point with electric field gradients on a coarser k-mesh as a check (16 atoms, 420 k-points, spin-polarised): 40 s on 16 vCPUs (Intel Xeon).", "r²SCAN single point (16 atoms, 420 k-points, spin-polarised): 80 s on 16 vCPUs (AMD EPYC).", "Together these used 2.2 vCPU-hours."]}}